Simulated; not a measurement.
{"formula": "AgC3N2H6S", "space_group": "P-1", "property": "point defect", "of": {"defect": "H vacancy", "site": ["H", "2i", 0.3956, 0.3421, 0.4953]}, "method": {"name": "HSE06 supercell at one k-point, with the atoms held where r²SCAN+rVV10 left them after a search in PBEsol, and corrected for its size", "program": "VASP 6.6.1, with our DFT code for the band gap and the permittivities, and pydefect 0.10.1 for the correction"}, "notes": ["Only the nearest neighbours are listed, so longer bonds may be left out.", "The remaining notes are on the crystal's structure and ground state.", "r²SCAN+rVV10 puts Cu's and Ag's filled d levels too high, so such a compound's gap is typically 0.6 to 1.1 eV too narrow, and can close."], "caution": "Some of these results are doubtful; see the notes after them.", "values": {"host_band_gap_eV": 4.41, "stable_charges": [1, 0, -1], "further_charges_may_be_stable": true, "transition_levels": [{"charges": "+1/0", "above_valence_band_eV": 2.0, "below_conduction_band_eV": 2.41}, {"charges": "0/-1", "above_valence_band_eV": 4.07, "below_conduction_band_eV": 0.34}]}, "structure": {"cell": {"a": 5.909, "b": 6.994, "c": 7.371, "alpha": 73.72, "beta": 70.31, "gamma": 81.85}, "sites": [["Ag", "2i", 0.0287, 0.1491, 0.1051], ["C", "2i", 0.3915, 0.7541, 0.1337], ["C", "2i", 0.4621, 0.0629, 0.4116], ["C", "2i", 0.4997, 0.7169, 0.6337], ["N", "2i", 0.2424, 0.6766, 0.6912], ["N", "2i", 0.3988, 0.2592, 0.9345], ["H", "2i", 0.1904, 0.7002, 0.5679], ["H", "2i", 0.2215, 0.5295, 0.7613], ["H", "2i", 0.2708, 0.0466, 0.4383], ["H", "2i", 0.3956, 0.3421, 0.4953], ["H", "2i", 0.4381, 0.9907, 0.7216], ["H", "2i", 0.4358, 0.3632, 0.242], ["S", "2i", 0.0977, 0.7668, 0.2354]], "relaxed_in": "r²SCAN+rVV10", "starting_structure": "a measured one from the Crystallography Open Database"}, "ground_state": {"method": "r²SCAN+rVV10", "program": "our DFT code", "energy_above_hull_meV_per_atom": 168, "magnetic_order": "none"}, "notes_on_the_results": {"notes": ["Charges from +3 to −1 were calculated, in a supercell of 104 atoms whose images lie 9.8 Å apart. There, at one mean-value k-point, away from Γ, VASP relaxed eleven defect structures with PBEsol, and then, with r²SCAN+rVV10, the best at each charge that the defect held. A relaxation stops, often at its first step in the second functional, once it is predicted to gain under 4 meV more in the first or 8 meV in the second, and that gain is counted. One that runs out of steps may have up to 50 meV left. The size correction (after Kumagai and Oba) uses a static permittivity of 3.7 to 5.5 by axis. Of three sites it is on the one that is lowest at a charge of +1, by 1.48 and 1.93 eV in PBEsol. Its other charges were started only there, and on another site its levels may differ. Of the six sites that H has, only three were calculated.", "VASP then ran HSE06 on three of the defect's structures and on the perfect cell, with the atoms held. Those are the states that were stable in r²SCAN or might become so, and the hybrid hasn't tested any other charge. The valence-band top is the perfect cell's highest level, moved by r²SCAN's step from its k-point to the true top, and the gap of 4.4 eV is HSE06's by our DFT code.", "As the Fermi level rises through the gap, the defect's charge seems to go from +1 to 0, then −1. (+1/0) lies 2.00 eV above the valence-band top and 2.41 eV below the conduction-band bottom. (0/−1) lies 4.07 eV above the valence-band top and 0.34 eV below the conduction-band bottom.", "Counting from the valence-band top, the study from r²SCAN+rVV10's energies, in the same gap, has (+1/0) at 1.92 eV; (0/−1) at 3.87 eV.", "At a charge of +1, one Ag atom nearby moves 1.0 Å away from the site, and then has 1 N at 2.25 Å, 1 H at 2.38 Å and 2 S at 2.43 to 2.46 Å, while one other Ag atom moves 0.8 Å towards the site. At a charge of 0, with one unpaired electron and 86% of the atoms' spin on one C, one N and one Ag, its nearest C (at first 1.10 Å away) moves about 0.9 Å outwards. At a charge of −1, its nearest C (at first 1.10 Å away) moves about 0.2 Å inwards.", "The study in r²SCAN has these doubts, which the hybrid hasn't tested. A separate search, for the crystal's doping limits, found this defect lower, with a formation energy at the valence-band top of 3.54 eV at a charge of −1, though perhaps on another site. So a stable charge or a level may be missing or wrong here.", "In the study in r²SCAN, the last electron at a charge of −1 is bound hardly more deeply, if at all, than one that traps itself in the perfect crystal, which gains 0.68 eV with its self-interaction avoided. So it may belong or pass to the host, and that charge may not be stable. HSE06 often makes so wide a gap too narrow, by a few tenths of an eV or, in the widest, by over 2 eV, so levels may lie further from one edge or both than is given, and one just inside the true gap may be missed.", "The remaining notes are on the crystal's structure and ground state.", "Its volume ends 6% smaller than in the measured structure from which it began. The calculation leaves out thermal and zero-point expansion."], "on_the_method": {"known_error": "This sort of defect wasn't checked systematically, but donors' levels deeper than 0.1 eV were 0.3 eV from measured ones on average, and anion vacancies' 0.5 eV."}}, "run_times": {"this_property": ["Our DFT code, r²SCAN single point (26 atoms, 36 k-points): 14 s on 4 vCPUs (AMD EPYC).", "Our DFT code, r²SCAN single point (26 atoms, 175 k-points): 17 s on 16 vCPUs (AMD EPYC).", "Our DFT code, r²SCAN single point with band energies, 2 runs (26 atoms, 36 k-points): 8 s (bands at 156 k-points) and 10 s (bands at 59 k-points) on 16 vCPUs (AMD EPYC).", "Our DFT code, HSE06 single point with band energies (26 atoms, 24 k-points, bands at 2 k-points): 87 s on 16 vCPUs (AMD EPYC).", "Our DFT code, r²SCAN single point with band energies (26 atoms, 75 k-points, bands at 4 k-points): 8 s on 16 vCPUs (AMD EPYC).", "Our DFT code, r²SCAN DFPT Γ-point phonons, permittivity and Born charges with their ground state (26 atoms, 36 k-points, further k-points of its own for the field's response): 53 s on 16 vCPUs (AMD EPYC).", "pydefect, finite-size charge corrections, 12 runs: 2 to 3 s each on 4 vCPUs, summing to 27 s.", "Its runs, timed or not, include those on the perfect crystal, and the semilocal search for the defect's structures."]}}